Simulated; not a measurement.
{"formula": "AgCrSnSe2S2", "space_group": "Imm2", "property": "band gap and magnetic moments under pressure", "method": {"name": "r²SCAN, from cells of slightly less and more volume with the shape and atoms relaxed, at 0 K", "program": "dft", "known_error": "In our tests of r²SCAN on nine mostly stiff crystals without moments, the gap's dE/d ln V was on average 1.0 eV from the measured one and its dE/dP 7 meV per GPa, though a soft crystal's error per GPa can be many times that, and those tests say nothing of a magnet's slopes."}, "notes": ["The slopes leave out spin–orbit coupling, which can change them.", "The remaining notes are on the crystal's structure and ground state.", "r²SCAN can choose the wrong magnetic order, or give one to a crystal that really has none."], "caution": "Some of these results are doubtful; see the notes after them.", "values": {"gap_slope_with_pressure_meV_per_GPa": 13.4, "gap_slope_with_log_volume_eV": -0.94, "least_direct_gap_slope_with_log_volume_eV": -0.94, "log_moment_slope_with_log_volume": 0.5, "hydrostatic_bulk_modulus_GPa": 70.0}, "structure": {"cell": {"a": 7.512, "b": 7.753, "c": 10.698}, "sites": [["Ag", "2a", 0, 0, 0], ["Ag", "2b", 0, 0.5, 0.2834], ["Cr", "4c", 0.2411, 0, 0.3981], ["Sn", "4d", 0, 0.2444, 0.6402], ["Se", "4c", 0.2554, 0, 0.1595], ["Se", "4d", 0, 0.2854, 0.8897], ["S", "4c", 0.2367, 0, 0.6271], ["S", "4d", 0, 0.2139, 0.4013]], "relaxed_in": "r²SCAN", "starting_structure": "a calculated one from the Materials Project"}, "ground_state": {"method": "r²SCAN", "program": "dft", "energy_above_hull_meV_per_atom": 12, "band_gap_eV": 0.48, "band_gap_with_spin_orbit_eV": 0.46, "magnetic_order": "antiferromagnetic"}, "notes_on_the_results": {"notes": ["With 2% less and more volume (steps of 0.02 in ln V), and the shape and atoms relaxed, in the same magnetic order, the pressure changes by +1.47 and −1.33 GPa, which is a bulk modulus of 70.0 GPa. Each 1% of volume changes a by 0.40%, b by 0.26% and c by 0.34%.", "The r²SCAN gap changes by +18 meV when squeezed and by −19 meV when stretched, so dE/d ln V is −0.94 eV and dE/dP is 13.4 meV per GPa.", "The gap stays direct, so the least direct gap has nearly the same slope.", "The integral of the spin density's size, which is 0.52 μB per atom, changes by −0.99% when squeezed and by +1.02% when stretched, so d ln m/d ln V is 0.50.", "A slope of under 1 eV in the volume is within the method's error, so even its sign is unsure.", "The remaining notes are on the crystal's structure and ground state.", "Without a U, the gap in r²SCAN of a compound with moments on an open d shell can be several times too narrow."]}, "run_times": {"this_property": ["r²SCAN relaxation in a fixed cell, 6 runs (28 atoms, 72 k-points, spin-polarised): from 69 s (3 steps) to 1.7 min (5 steps) on 16 vCPUs (AMD EPYC), summing to 8.0 min.", "r²SCAN single point with band energies, 3 runs (28 atoms, 72 k-points, bands at 33 k-points, spin-polarised): 64 to 68 s each on 16 vCPUs (AMD EPYC), summing to 3.3 min.", "Together these used 3.0 vCPU-hours."]}}